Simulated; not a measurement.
{"formula": "Ti7Al", "space_group": "Fm-3m", "property": "magnetic ground state among collinear orders", "method": {"name": "r²SCAN", "program": "dft", "known_error": "On metals with no moment on V to Ni or in an f shell in our tests, it told rightly whether a magnet has a net moment or is an antiferromagnet in 4 of 7, gave moments to 7 of 18 that have no magnetic order, and made weak magnets' moments several times too large. Its competing phases and elements may have used any of our builds. Put on one zero, their energies agreed within 0.13 meV per atom in nine of ten, but about one magnetic run in fifty ended in another state."}, "notes": ["The moments are spins alone, and a site's is that within a sphere whose radius is about 0.4 of its atom's shortest bond.", "A label such as Ti1 counts that element's sites, in the structure's order.", "The polarisation is averaged over about 0.1 eV."], "caution": "Some of these results are doubtful; see the notes after them.", "values": {"magnetic_order": "ferrimagnetic", "kind_of_order_is_decided_in_this_method": false, "net_moment_μB_per_formula_unit": 0.35, "magnetisation_T": 0.03, "site_moments_μB": {"Ti1": 0.16, "Ti2": [0.39, -0.36]}, "spin_polarisation_at_fermi_level_percent": 1, "list_of_orders": [{"order": "the ground state's order (spins opposed in half of the Ti1–Ti2 pairs at 2.89 Å, half of the Ti2–Ti2 pairs at 2.89 Å and all at 4.08 Å)", "energy_meV_per_magnetic_atom": -3.0}, {"order": "spins opposed in all of the Ti2–Ti2 pairs at 4.08 Å (0.6 μB on only 2/7 of the Ti)", "energy_meV_per_magnetic_atom": -2.4}, {"order": "spins opposed in 2/3 of the Ti1–Ti2 pairs at 2.89 Å, 2/3 of the Ti2–Ti2 pairs at 2.89 Å and none at 4.08 Å (0.2 μB on Ti)", "energy_meV_per_magnetic_atom": -0.7}, {"order": "no moments", "energy_meV_per_magnetic_atom": 0}]}, "structure": {"cell": {"a": 8.18}, "sites": [["Ti", "4a", 0, 0, 0], ["Ti", "24d", 0, 0.25, 0.25], ["Al", "4b", 0.5, 0.5, 0.5]], "relaxed_in": "r²SCAN", "starting_structure": "a calculated one from the Alexandria database"}, "ground_state": {"method": "r²SCAN", "program": "dft", "energy_above_hull_meV_per_atom": 89}, "notes_on_the_results": {"notes": ["By their coarse meshes of k-points, the list's energies can be several meV off.", "The magnetic order is undecided, since the lowest states are too close to rank with confidence. One of them has opposed spins and no net moment, and the values are for another. Spins are opposed in half of the Ti2–Ti2 pairs at 2.89 Å and in all at 4.09 Å. DFT often gives a metal weak moments that the real one lacks, so this one's may not be real.", "This is the lowest state found from 13 collinear starts. The list's distances and energies, per magnetic atom, are from rougher runs with fewer k-points, on the structure relaxed from parallel spins. With the two compared states relaxed and with the full k-points, this state lies 3.3 meV per magnetic atom below the state without moments. The list leaves out further states, from −0.7 up. The atoms that count as magnetic here are 6/7 of the Ti."]}}